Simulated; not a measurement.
{"formula": "TlSrSeBr", "space_group": "R3m", "property": "effective masses", "method": {"name": "r²SCAN+rVV10 without spin–orbit coupling or phonons, as the bare bands' conductivity masses, averaged over each edge's carriers at 300 K", "program": "The DFT code and BoltzTraP2 26.3.1", "known_error": "Without spin–orbit coupling, masses in compounds of Tl, Pb, Bi, Po or At can be far off, and in our tests on two lead chalcogenides were about four times the measured ones or more."}, "notes": ["A carrier's mass is the harmonic mean over directions.", "The distance to the next band is the least at one k-point, among the states within 0.1 eV of the edge.", "Spin–orbit coupling on its heavy atoms can change the masses markedly.", "Coordinates of k are in the reciprocal axes of the conventional cell.", "The remaining notes are on the crystal's structure and ground state.", "Without spin–orbit coupling, the gap in r²SCAN+rVV10 of a halide of Tl or Pb is typically about 10% too narrow.", "With spin–orbit coupling a gap in r²SCAN+rVV10 is usually too narrow, so it needn't be nearer the real one than the gap without."], "values": {"electron_mass_mₑ": 0.43, "electron_masses_by_direction_mₑ": {"in the ab plane": 0.4, "along c": 0.5}, "electron_density_of_states_mass_mₑ": 0.4, "effective_density_of_conduction_states_at_300_K_per_cm3": 6.3e+18, "conduction_bottom_at": "zone-boundary point k = (0, 0, 1.5)", "distance_to_the_next_conduction_band_eV": 1.97, "hole_mass_mₑ": 0.85, "hole_masses_by_direction_mₑ": {"in the ab plane": 1.4, "along c": 0.49}, "hole_density_of_states_mass_mₑ": 0.94, "effective_density_of_valence_states_at_300_K_per_cm3": 2.3e+19, "valence_top_at": "zone-boundary point k = (0, 0, 1.5)", "distance_to_the_next_valence_band_eV": 0.5}, "structure": {"cell": {"a": 4.411, "c": 24.059}, "sites": [["Tl", "3a", 0, 0, 0], ["Sr", "3a", 0, 0, 0.1881], ["Se", "3a", 0, 0, 0.591], ["Br", "3a", 0, 0, 0.7811]], "relaxed_in": "r²SCAN+rVV10", "starting_structure": "a calculated one from the Alexandria database"}, "ground_state": {"method": "r²SCAN+rVV10", "program": "dft", "energy_above_hull_meV_per_atom": 33, "magnetic_order": "none"}, "run_times": {"this_property": ["r²SCAN+rVV10 single point with band energies, 4 runs (4 atoms, 75 k-points): from 6 s (bands at 34 k-points) to 20 s (bands at 157 k-points) on 4 vCPUs, summing to 56 s.", "r²SCAN+rVV10 single point with band energies, 2 runs (4 atoms, 75 k-points, bands at 320 k-points): 7 s each on 16 vCPUs (Intel Xeon).", "BoltzTraP2, band interpolation and Boltzmann transport (4 atoms, 2 bands, 444 irreducible k-points): 20 s on 4 vCPUs (AMD EPYC).", "Together these used 8.8 vCPU-minutes."]}}